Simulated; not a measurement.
{"formula": "Ba2InPuO6", "space_group": "I4/m", "property": "Bader charges", "method": {"name": "r²SCAN+U (U = 1 eV on Pu), with Bader's analysis of the density", "program": "our DFT code", "known_error": "In our tests on over 100 crystals, our DFT code's and VASP's mean charges of an element differed by 0.01 e in the median, and by about 0.3 e at most, in perchlorates, where our DFT code's match a calculation with all the electrons."}, "notes": ["A Bader charge is not an oxidation state: in a salt it's usually smaller, and in an alloy it also counts how the atoms share the space.", "Our own script averages the atoms' charges, and gives any maximum of the density on a bond between two like atoms of a non-metal or metalloid to those atoms.", "The values leave out spin–orbit coupling.", "The remaining notes are on the crystal's structure and ground state.", "r²SCAN+U can choose the wrong magnetic order, or give one to a crystal that really has none."], "caution": "The crystal's structure or ground state is in some doubt; see the notes after the results.", "values": {"mean_charges_e": {"Ba": 1.59, "In": 1.97, "Pu": 2.56, "O": -1.28}, "mean_basin_volumes_Å3": {"Ba": 23.2, "In": 11.3, "Pu": 14.1, "O": 14.0}}, "structure": {"cell": {"a": 6.014, "c": 8.611}, "sites": [["Ba", "4d", 0, 0.5, 0.25], ["In", "2a", 0, 0, 0], ["Pu", "2b", 0, 0, 0.5], ["O", "4e", 0, 0, 0.2521], ["O", "8h", 0.2154, 0.2887, 0]], "relaxed_in": "r²SCAN+U (U = 1 eV on Pu)", "starting_structure": "a calculated one from the Alexandria database"}, "ground_state": {"method": "r²SCAN+U", "program": "our DFT code", "energy_above_hull_meV_per_atom": 0, "magnetic_order": "antiferromagnetic"}, "notes_on_the_results": {"notes": ["The remaining notes are on the crystal's structure and ground state.", "The ground state's moments on plutonium are the spins alone, without the orbital moments that spin–orbit coupling brings. The real moments on plutonium, and their order, may be quite different, or they may vanish."]}, "run_times": {"this_property": ["Our DFT code, r²SCAN+U single point with Bader charges (20 atoms, 108 k-points, spin-polarised): 76 s on 16 vCPUs (Intel Xeon)."]}}